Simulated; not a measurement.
{"formula": "BaTcBr6", "space_group": "C2/m", "property": "electric field gradients and quadrupole couplings", "method": {"name": "r²SCAN+rVV10", "program": "dft", "known_error": "In our tests on 74 crystals, none a known magnet or with a U, 83 quadrupole couplings lay typically 10% from the measured ones, but small ones can be far off, and in four salts with nearly degenerate d orbitals Fe's Mössbauer splittings were mostly 1.6 to 3 times too large."}, "notes": ["The gradients are for atoms at rest. Vzz is the tensor's principal value of largest size. A coupling is the size of eQVzz/h, for the isotope's tabulated quadrupole moment Q (Stone, IAEA, INDC(NDS)-0833, 2021). A site's number counts its element's sites in the structure's order.", "The gradients are those of the magnetic state, whose order, uneven filling of the orbitals or slight distortion can give a site a gradient or an asymmetry that the structure's symmetry forbids. Where it makes a site's atoms differ, the largest is given. An NQR line leaves out the hyperfine field of that order, which would split it.", "The remaining notes are on the crystal's structure and ground state.", "Without a U, the gap in r²SCAN+rVV10 of a compound with moments on an open d shell can be several times too narrow.", "r²SCAN+rVV10 can choose the wrong magnetic order, or give one to a crystal that really has none."], "caution": "The crystal's structure or ground state is in some doubt; see the notes after the results.", "structure": {"cell": {"a": 8.096, "b": 9.995, "c": 6.394, "beta": 108.53}, "sites": [["Ba", "2a", 0, 0, 0], ["Tc", "2d", 0, 0.5, 0.5], ["Br", "4i", 0.2112, 0, 0.5657], ["Br", "8j", 0.1147, 0.3247, 0.7895]], "relaxed_in": "r²SCAN+rVV10", "starting_structure": "a calculated one from the Alexandria database"}, "values": {"sites": {"Ba": {"Vzz_1e21_V_per_m2": -6.12, "asymmetry": 0.04, "isotope": "137Ba", "quadrupole_coupling_size_MHz": 34.9, "highest_NQR_line_MHz": 17.5}, "Tc": {"Vzz_1e21_V_per_m2": 0.75, "asymmetry": 0.2, "isotope": "99Tc", "quadrupole_coupling_size_MHz": 2.35, "highest_NQR_line_MHz": 0.39}, "Br1": {"Vzz_1e21_V_per_m2": 31.3, "asymmetry": 0.47, "Vzz_axis": "towards a neighbouring Tc", "isotope": "79Br", "quadrupole_coupling_size_MHz": 234, "highest_NQR_line_MHz": 121}, "Br2": {"Vzz_1e21_V_per_m2": 31.2, "asymmetry": 0.47, "Vzz_axis": "towards a neighbouring Tc", "isotope": "79Br", "quadrupole_coupling_size_MHz": 233, "highest_NQR_line_MHz": 121}}}, "ground_state": {"method": "r²SCAN+rVV10", "program": "dft", "energy_above_hull_meV_per_atom": 37, "magnetic_order": "antiferromagnetic"}, "notes_on_the_results": {"notes": ["By Löwdin's projections, Br1's p orbital along the axis of Vzz holds 1.60 electrons, and the two across it 1.87 each on average; Br2's p orbital along the axis of Vzz holds 1.60 electrons, and the two across it 1.87 each on average. These counts move charge from anions to cations, so they compare only between sites with like neighbours, and to about 0.03 electron. In our tests such counts followed large changes of a gradient, but not always those of about 10%.", "The remaining notes are on the crystal's structure and ground state.", "The crystal's relaxation moved far from the starting structure.", "The crystal's structure is within 0.1 Å of space group R-3m.", "The crystal's strongest bonds, judged by their lengths, formed chains before its relaxation, and now form a three-dimensional network."]}, "run_times": {"this_property": ["r²SCAN+rVV10 single point with electric field gradients (16 atoms, 96 k-points, spin-polarised): 34 s on 16 vCPUs (Intel Xeon).", "r²SCAN+rVV10 single point (16 atoms, 96 k-points, spin-polarised): 48 s on 16 vCPUs (Intel Xeon).", "Together these used 22 vCPU-minutes."]}}